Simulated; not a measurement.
{"series": "Loss of OSiMe3 from MH2(OSiMe3) as a radical, in the gas", "what_changes": "the central atom, M", "about": "These values are gathered from the members' own records, and the series may have further members that aren't given here. A pair of members is compared in the methods that have both. The methods disagree on it if two put it in opposite orders, each by more than any stated margin, and it's otherwise too close to tell if one is within that margin. Signs are counted likewise. A percentage is null where the mean size is within the margin. Agreement between methods doesn't show that they're right.", "quantities": [{"quantity": "the reaction's enthalpy at 298 K, in kJ/mol", "methods_and_checks": ["Single points, in Gaussian bases, on PBE0-D3(BJ) structures, with shared vibrational and spin–orbit terms. CCSD(T) is in a triple-zeta basis, with MP2's correction to quadruple zeta. A member may never have been made. The check that follows covers only the members that are marked as within it. On 36 measured main-group bond enthalpies (nearly all to H, halogens or alkyls, and none of them to Ga or In), ωB97M-V is off by a mean of 10 kJ/mol (3.1%), and passes the marks that were set beforehand."], "members": [{"member": "BH2(OSiMe3)", "ωB97M-V": 641.0, "PBE0-D3(BJ)": 620.1, "r²SCAN-D4": 606.9, "ωB97M(2)": 640.7, "CCSD(T)": 638.2}, {"member": "AlH2(OSiMe3)", "ωB97M-V": 566.9, "PBE0-D3(BJ)": 535.5, "r²SCAN-D4": 535.1, "ωB97M(2)": 567.1, "CCSD(T)": 570.7}, {"member": "GaH2(OSiMe3)", "ωB97M-V": 459.5, "PBE0-D3(BJ)": 445.1, "r²SCAN-D4": 442.3, "ωB97M(2)": 471.8, "CCSD(T)": 476.7}, {"member": "InH2(OSiMe3)", "ωB97M-V": 402.2, "PBE0-D3(BJ)": 384.5, "r²SCAN-D4": 381.1, "ωB97M(2)": 410.9, "CCSD(T)": 412.9}, {"member": "PH2(OSiMe3)", "ωB97M-V": 389.6, "PBE0-D3(BJ)": 370.7, "r²SCAN-D4": 357.1, "ωB97M(2)": 391.5, "CCSD(T)": 387.5}, {"member": "AsH2(OSiMe3)", "ωB97M-V": 331.0, "PBE0-D3(BJ)": 321.9, "r²SCAN-D4": 311.8, "ωB97M(2)": 341.5, "CCSD(T)": 336.8}, {"member": "SbH2(OSiMe3)", "ωB97M-V": 331.1, "PBE0-D3(BJ)": 320.9, "r²SCAN-D4": 313.4, "ωB97M(2)": 341.0, "CCSD(T)": 339.2}, {"member": "BiH2(OSiMe3)", "ωB97M-V": 291.9, "PBE0-D3(BJ)": 283.9, "r²SCAN-D4": 278.2, "ωB97M(2)": 302.2, "CCSD(T)": 302.0}], "agreement": {"margin": 4.0, "all methods": {"on_each_member's_sign": {"agree": 8, "disagree": 0}, "on_each_pair's_order": {"agree": 27, "disagree": 0, "too_close_to_tell": 1}}, "PBE0-D3(BJ) against ωB97M-V": {"on_each_member's_sign": {"agree": 8, "disagree": 0}, "on_each_pair's_order": {"agree": 27, "disagree": 0, "too_close_to_tell": 1}, "mean_difference": -16.3, "mean_absolute_difference_as_percent_of_the_mean_size": 3.8, "mean_absolute_difference_in_changes_between_members_as_percent_of_their_mean_size": 6.3}, "r²SCAN-D4 against ωB97M-V": {"on_each_member's_sign": {"agree": 8, "disagree": 0}, "on_each_pair's_order": {"agree": 27, "disagree": 0, "too_close_to_tell": 1}, "mean_difference": -23.4, "mean_absolute_difference_as_percent_of_the_mean_size": 5.5, "mean_absolute_difference_in_changes_between_members_as_percent_of_their_mean_size": 6.6}, "ωB97M(2) against ωB97M-V": {"on_each_member's_sign": {"agree": 8, "disagree": 0}, "on_each_pair's_order": {"agree": 27, "disagree": 0, "too_close_to_tell": 1}, "mean_difference": 6.69, "mean_absolute_difference_as_percent_of_the_mean_size": 1.6, "mean_absolute_difference_in_changes_between_members_as_percent_of_their_mean_size": 4.1}, "CCSD(T) against ωB97M-V": {"on_each_member's_sign": {"agree": 8, "disagree": 0}, "on_each_pair's_order": {"agree": 27, "disagree": 0, "too_close_to_tell": 1}, "mean_difference": 6.35, "mean_absolute_difference_as_percent_of_the_mean_size": 1.8, "mean_absolute_difference_in_changes_between_members_as_percent_of_their_mean_size": 5.6}}}, {"quantity": "the length of the bond that breaks, in Å", "methods_and_checks": ["Relaxed in PBE0-D3(BJ), in the DFT code. On 33 measured gas-phase bond lengths, PBE0-D3(BJ) is off by a mean of 0.009 Å (0.5%), and passes the marks that were set beforehand."], "members": [{"member": "BH2(OSiMe3)", "PBE0-D3(BJ)": 1.339}, {"member": "AlH2(OSiMe3)", "PBE0-D3(BJ)": 1.676}, {"member": "GaH2(OSiMe3)", "PBE0-D3(BJ)": 1.771}, {"member": "InH2(OSiMe3)", "PBE0-D3(BJ)": 1.986}, {"member": "PH2(OSiMe3)", "PBE0-D3(BJ)": 1.63}, {"member": "AsH2(OSiMe3)", "PBE0-D3(BJ)": 1.78}, {"member": "SbH2(OSiMe3)", "PBE0-D3(BJ)": 1.952}, {"member": "BiH2(OSiMe3)", "PBE0-D3(BJ)": 2.057}]}]}